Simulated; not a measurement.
{"material": "amorphous Ge₄₆Se₄₀S₁₄", "family": "infrared chalcogenide glasses", "design": {"base": "Ge", "second": "S", "second_percent": 14, "third": "Se", "third_percent": 40, "fourth": null, "fourth_percent": 0}, "nominal_atomic_percent": {"Ge": 46.0, "S": 14.0, "Se": 40.0}, "method": "One cell of this glass, which learned potentials quenched from the melt and DFT then relaxed. One cell's values scatter about the glass's. The melts were cooled under a load, which was chosen to bring six trial glasses near their measured densities. So fast a quench leaves more disorder than a real glass has, and the composition may really crystallise or unmix. VASP then calculated the cells in r²SCAN+rVV10 at one k-point, without spin. A cell counts as relaxed if no force is over 0.15 eV/Å. A learned potential proposes how the ions follow a strain or a field, and directions in which it slides are pinned. That can leave one cell's modulus a fifth too high. The moduli are Voigt's averages, an upper bound. Neighbours are counted within 0.4 Å of the sum of their covalent radii but not across four-membered rings, and their means are over the atoms. The mean bond length averages each kind of bond's median. The formation energy is from the elements' crystals and molecules, whose runs had their own cutoff and k-meshes, with no correction. The electrons' responses are plain r²SCAN's. The spectrum is of independent electrons on a finer mesh, with the empty bands raised by HSE06's shift. Tauc's line is fitted where α is 100,000 to 400,000 per cm. The index is at 1550 nm, from that spectrum alone. The index leaves out the defects' absorption, below the Tauc gap or under 0.25 eV in r²SCAN. A nearly gapless cell's index can be a fifth from the others'.", "check_against_measurements": {"summary": "Against measurements on chalcogenide films and glasses, this method's mean error, and its root-mean-square error in a change, were: density 3% low and 4% (32 cases, and 1 with no value); Young's modulus 14% low and 20% (32 cases); index 7% high and 11% (18 cases); dielectric constant κ 4% high and 24% (8 cases, and 2 with no value); Tauc gap 22% low and 29% (27 cases). Over amorphous materials of all sorts, they were 1% high and 2% for 50 bond lengths, and 1% high and 13% for 53 coordination numbers. Between like materials the Tauc gap did no better than predicting no change. There were too few cases to judge dielectric constant κ. No formation energy or thermal conductivity was compared.", "properties": {"density": {"bar": "met", "least_change_taken_as_resolved": "10%"}, "Young's modulus": {"bar": "missed, with an error in a change of 20%, against a bar of 13% and 44% for predicting no change", "least_change_taken_as_resolved": "22%"}, "refractive index": {"bar": "missed, with an error in a change of 11%, against a bar of 3.5% and 22% for predicting no change", "least_change_taken_as_resolved": "13%"}, "mean bond length": {"bar": "missed, with an error in a change of 2.7% among films, against a bar of 2% and 22% for predicting no change", "least_change_taken_as_resolved": "4%"}, "mean coordination number": {"bar": "missed, with an error in a change of 13% (15% among films), against a bar of 10% and 69% for predicting no change", "least_change_taken_as_resolved": "17%"}}, "failed": {"Tauc gap, between like materials": "an error in a change of 29%, against a bar of 9% and 24% for predicting no change"}}, "atoms_in_the_cell": {"Ge": 46, "S": 14, "Se": 40}, "density_g_per_cm3": 4.356, "youngs_modulus_gpa": 29.124, "mean_coordination": 2.9, "mean_bond_length_angstrom": 2.428, "formation_energy_ev_per_atom": -0.149, "refractive_index": 3.272, "tauc_gap_ev": 0.992, "bulk_modulus_gpa": 22.296, "shear_modulus_gpa": 11.356, "hse06_gap_between_levels_at_gamma_ev": 0.807, "failures": ["It gave no response to a field. Its ε∞ was very uneven or far too large, as a level in the gap can make it, and is left out."], "structure_from_the_learned_potential": {"cubic_cell_side_angstrom": 13.786, "positions_angstrom": {"Ge": [[0.829, 13.327, 3.743], [10.724, 10.607, 8.079], [3.994, 1.164, 5.48], [4.429, 10.686, 5.501], [7.372, 12.933, 0.778], [3.455, 4.699, 9.899], [3.888, 8.851, 11.921], [5.904, 8.117, 13.415], [7.23, 5.103, 0.712], [5.823, 2.915, 2.876], [13.528, 4.137, 2.236], [5.987, 8.615, 9.144], [2.508, 6.924, 10.804], [8.82, 10.962, 12.483], [7.82, 13.029, 3.382], [4.921, 2.076, 13.231], [0.535, 9.327, 8.542], [10.5, 5.955, 3.412], [4.392, 5.522, 4.936], [0.736, 9.719, 4.285], [5.854, 4.076, 9.809], [6.024, 8.44, 3.389], [4.42, 3.482, 6.508], [11.346, 6.831, 7.892], [7.142, 0.54, 8.326], [11.737, 8.76, 1.791], [5.174, 13.01, 6.396], [0.572, 12.519, 7.174], [10.969, 2.124, 4.99], [1.576, 12.451, 12.601], [7.049, 5.73, 11.176], [8.464, 13.641, 10.747], [11.978, 4.49, 5.051], [4.197, 10.856, 1.56], [9.243, 9.416, 4.244], [11.18, 9.247, 10.223], [9.052, 2.539, 11.682], [13.688, 3.613, 10.003], [9.092, 1.547, 3.484], [13.702, 13.014, 9.775], [3.717, 8.14, 6.705], [11.131, 1.516, 8.803], [12.25, 2.06, 1.836], [13.466, 0.867, 0.008], [9.019, 9.149, 6.778], [1.038, 4.152, 12.804]], "S": [[5.867, 7.264, 5.317], [11.412, 6.98, 10.088], [1.935, 10.693, 7.468], [7.345, 13.502, 6.149], [6.819, 2.689, 0.854], [6.146, 10.61, 3.9], [11.252, 8.21, 4.092], [12.338, 0.804, 3.667], [9.291, 13.062, 13.188], [2.154, 12.986, 10.548], [0.314, 4.067, 4.358], [5.025, 13.521, 8.578], [2.694, 3.917, 7.875], [13.413, 1.704, 8.75]], "Se": [[12.234, 6.028, 1.547], [2.732, 11.278, 3.712], [12.788, 2.857, 12.385], [1.862, 3.891, 1.18], [1.62, 0.74, 5.872], [9.991, 2.495, 1.387], [13.677, 10.121, 2.021], [10.871, 13.536, 10.288], [12.956, 12.534, 12.858], [12.634, 4.965, 7.317], [10.613, 0.541, 6.731], [8.162, 7.948, 2.606], [4.37, 1.061, 3.102], [4.28, 8.265, 1.751], [10.606, 9.417, 12.566], [13.529, 10.009, 10.629], [5.376, 13.443, 13.307], [13.177, 11.778, 5.153], [4.636, 4.947, 2.639], [12.422, 8.94, 7.052], [2.025, 0.478, 0.316], [7.191, 10.53, 0.365], [5.271, 5.586, 12.858], [1.577, 7.237, 8.577], [8.064, 11.244, 10.291], [9.178, 6.743, 6.943], [2.406, 6.734, 5.135], [2.24, 2.912, 11.134], [6.428, 2.217, 11.165], [2.371, 10.24, 13.348], [8.909, 5.004, 12.49], [7.587, 3.254, 4.357], [9.906, 3.414, 9.479], [4.412, 10.154, 10.022], [0.661, 6.415, 12.275], [6.57, 3.295, 7.646], [5.134, 6.584, 8.308], [6.836, 9.962, 7.382], [9.863, 11.548, 3.374], [7.642, 8.002, 10.744]]}}, "structure_relaxed_by_dft": {"cubic_cell_side_angstrom": 13.836, "positions_angstrom": {"Ge": [[0.912, 13.158, 3.606], [10.282, 10.919, 8.622], [4.186, 1.042, 5.344], [4.503, 10.55, 5.609], [7.278, 13.108, 0.696], [3.336, 4.625, 9.648], [3.814, 8.834, 12.117], [5.944, 8.123, 13.447], [7.148, 5.143, 0.615], [5.861, 2.839, 2.74], [13.323, 4.275, 2.228], [5.931, 8.596, 9.201], [2.711, 6.874, 10.891], [8.871, 10.95, 12.513], [7.875, 13.027, 3.556], [4.909, 2.092, 13.098], [0.518, 9.411, 8.62], [10.214, 6.102, 3.724], [4.516, 5.515, 4.884], [0.823, 9.645, 4.427], [5.77, 3.999, 9.723], [6.196, 8.403, 3.363], [4.524, 3.386, 6.327], [11.478, 7.003, 7.93], [7.23, 0.599, 8.297], [11.725, 8.681, 1.98], [5.266, 12.915, 6.38], [0.808, 12.623, 7.181], [10.997, 2.156, 5.038], [1.634, 12.7, 12.705], [6.943, 5.686, 11.103], [8.559, 13.696, 10.815], [11.892, 4.606, 5.158], [4.221, 10.924, 1.542], [9.327, 9.57, 4.386], [11.284, 9.344, 10.377], [9.14, 2.61, 11.705], [13.665, 3.647, 10.08], [9.127, 1.485, 3.538], [13.827, 13.103, 9.691], [3.401, 8.11, 7.003], [11.189, 1.535, 8.828], [12.256, 2.073, 1.901], [13.503, 1.018, 0.053], [9.02, 9.271, 6.942], [0.973, 4.274, 12.833]], "S": [[6.18, 7.031, 5.135], [11.447, 7.087, 10.143], [2.044, 10.707, 7.57], [7.478, 13.374, 6.167], [6.833, 2.676, 0.715], [6.245, 10.54, 4.011], [11.289, 8.239, 4.297], [12.487, 0.91, 3.778], [9.309, 13.084, 13.135], [2.159, 13.138, 10.58], [0.149, 4.32, 4.335], [5.134, 13.528, 8.546], [2.755, 3.535, 7.669], [13.473, 1.72, 8.786]], "Se": [[11.77, 6.011, 1.589], [2.76, 11.227, 3.705], [12.723, 2.986, 12.476], [1.661, 4.111, 1.229], [1.774, 0.663, 5.656], [9.97, 2.301, 1.386], [0.023, 9.743, 2.117], [10.997, 13.693, 10.456], [13.06, 12.706, 13.018], [12.65, 5.025, 7.408], [10.618, 0.541, 6.779], [8.391, 8.249, 2.511], [4.601, 0.847, 2.959], [4.402, 8.292, 1.752], [10.636, 9.412, 12.696], [13.614, 10.106, 10.741], [5.306, 13.498, 13.099], [13.323, 11.837, 5.259], [4.54, 4.801, 2.583], [12.506, 9.076, 7.124], [2.02, 0.744, 0.312], [7.181, 10.641, 0.28], [5.189, 5.603, 12.849], [1.498, 7.266, 8.699], [8.201, 11.203, 10.201], [9.295, 6.849, 6.985], [2.533, 6.734, 5.114], [2.137, 2.942, 11.192], [6.503, 2.169, 11.079], [2.443, 10.534, 13.495], [8.853, 5.037, 12.461], [7.622, 3.28, 4.213], [10.029, 3.477, 9.528], [4.488, 10.153, 10.208], [0.695, 6.517, 12.255], [6.625, 3.256, 7.585], [5.065, 6.604, 8.247], [6.729, 9.909, 7.383], [10.008, 11.704, 3.586], [7.656, 7.909, 10.676]]}}, "run_times": ["melt and quench on a learned NEP in LAMMPS, and an anneal on PET-MAD-S 1.6, 6 runs (100 atoms): 1,077 to 1,409 s each on 4 vCPUs (AMD EPYC).", "r²SCAN+rVV10 relaxation in VASP, 6 runs (100 atoms): 489 to 880 s each on 16 vCPUs (AMD EPYC, Intel Xeon).", "r²SCAN response to a field in VASP, 4 runs (100 atoms): 1,131 to 3,412 s each on 16 vCPUs (AMD EPYC, Intel Xeon).", "r²SCAN+rVV10 force constants in VASP, 4 runs (100 atoms): 390 to 745 s each on 16 vCPUs (AMD EPYC, Intel Xeon).", "r²SCAN+rVV10 elastic constants in VASP, 6 runs (100 atoms): 693 to 1,191 s each on 16 vCPUs (AMD EPYC, Intel Xeon).", "HSE06 levels in VASP, 4 runs (100 atoms): 198 to 324 s each on 16 vCPUs (AMD EPYC).", "r²SCAN optical spectrum in VASP, 4 runs (100 atoms): 396 to 619 s each on 16 vCPUs (AMD EPYC, Intel Xeon)."]}